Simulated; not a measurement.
{"formula": "Sr7SnN6", "space_group": "Pbcn", "property": "Mössbauer parameters", "of": {"nucleus": "119Sn"}, "method": {"name": "r²SCAN", "program": "dft", "known_error": "In our tests its isomer shifts missed 27 measured ones by 0.12 mm/s on average, and its splittings were typically a quarter off, and too large for tin(II)."}, "notes": ["The parameters are for atoms at rest. Velocities are for the γ ray of 23.87 keV. The splitting has the sign of eQVzz, for the excited level's tabulated quadrupole moment Q of −132 mb (Stone, IAEA, INDC(NDS)-0833, 2021).", "The isomer shift is against CaSnO₃ or SnO₂, from the density at the nucleus by a straight line that is fitted to the measured shifts of 27 sites. How well it ranks similar crystals hasn't been tested.", "Spin–orbit coupling is left out, which can move the gradients at and beside Sn. In our tests it moved some heavy elements' by next to nothing, and Bi's in Bi₂Se₃ by over half.", "The remaining notes are on the crystal's structure and ground state.", "The gap in r²SCAN is typically 20 to 30% too narrow, by our tests."], "values": {"sites": {"Sn": {"isomer_shift_mm_per_s": 1.02, "quadrupole_splitting_mm_per_s": -0.19, "Vzz_1e21_V_per_m2": 2.34, "asymmetry": 0.1, "Vzz_axis": "at 76° to its shortest bond (to N)"}}}, "structure": {"cell": {"a": 11.758, "b": 6.643, "c": 14.096}, "sites": [["Sr", "4c", 0, 0.0612, 0.25], ["Sr", "8d", 0.0355, 0.2308, 0.5212], ["Sr", "8d", 0.2079, 0.3976, 0.1149], ["Sr", "8d", 0.2337, 0.3437, 0.8723], ["Sn", "4c", 0, 0.5661, 0.25], ["N", "8d", 0.0573, 0.3819, 0.3601], ["N", "8d", 0.1336, 0.2471, 0.7038], ["N", "8d", 0.165, 0.0931, 0.9938]], "relaxed_in": "r²SCAN", "starting_structure": "a calculated one from the Materials Project"}, "ground_state": {"method": "r²SCAN", "program": "dft", "energy_above_hull_meV_per_atom": 28, "magnetic_order": "none"}, "notes_on_the_results": {"notes": ["By Löwdin's projections, Sn's valence shell holds 0.91 s and 1.91 p electrons, of which the p orbital along the axis of Vzz holds 0.63 electrons, and the two across it 0.64 each on average. These counts move charge from anions to cations, so they compare only between sites with like neighbours, and to about 0.03 electron. In our tests an imbalance of under 0.2 electron followed the gradient poorly. In a few test crystals an s electron was worth about +3.6 mm/s of shift, and a p electron −0.4."]}, "run_times": {"this_property": ["r²SCAN single point with electric field gradients (56 atoms, 40 k-points): 1.8 min on 16 vCPUs (Intel Xeon).", "r²SCAN single point (56 atoms, 40 k-points): 78 s on 16 vCPUs (Intel Xeon).", "Together these used 50 vCPU-minutes."]}}